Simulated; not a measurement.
{"formula": "Se2S", "space_group": "C2", "property": "large polarons", "method": {"name": "r²SCAN+rVV10, by Fröhlich's model and Feynman's solution of it, from the band masses, the Born charges and the vibrations at Γ, with the response to a field in r²SCAN", "program": "dft", "known_error": "In our tests on six simple semiconductors and halides, the electrons' coupling lay within 20% of the value that follows from measurements in five (listed by Devreese, arXiv:cond-mat/0004497) and was half of it in CuCl (whose measured phonon we took from memory), and holes, edges of d or f bands and compounds of Pb, Bi or Po weren't tested."}, "notes": ["Spin–orbit coupling is left out. Where an edge is made of the levels of Se, other than s levels, it can change that carrier's mass severalfold, and the other values change with the mass.", "Masses are in electron masses, at the polar phonons' energy from each band edge, and α is the Fröhlich coupling. The model leaves out short-range forces, which can trap a carrier whatever its α.", "Here k is in the reciprocal vectors of the cell that is given.", "The remaining notes are on the crystal's structure and ground state.", "The gap in r²SCAN+rVV10 is typically 20 to 30% too narrow, by our tests."], "caution": "Some of these results are doubtful; see the notes after them.", "structure": {"cell": {"a": 7.288, "b": 4.448, "c": 4.824, "beta": 90.69}, "sites": [["Se", "4c", 0.1148, 0, 0.3256], ["S", "2a", 0, 0.6933, 0]], "relaxed_in": "r²SCAN+rVV10", "starting_structure": "a calculated one from the Alexandria database"}, "values": {"electron_frohlich_coupling": 0.15, "electron_polaron_binding_meV": 3.1, "electron_polaron_mass_m_e": 0.32, "hole_frohlich_coupling": null, "hole_polaron_binding_meV": null, "hole_polaron_mass_m_e": null, "mean_longitudinal_polar_phonon_meV": 20}, "ground_state": {"method": "r²SCAN+rVV10", "program": "dft", "energy_above_hull_meV_per_atom": 35, "magnetic_order": "none"}, "notes_on_the_results": {"notes": ["ε∞ is 8.18 and ε₀ is 8.89, and 1/ε∞ − 1/ε₀, as a mean over directions, is 0.00972. The longitudinal polar modes that screen most lie between 14 and 24 meV.", "Electrons, at a point near k = (0, 0.67, 0.5): the conductivity mass is 0.32, and α uses ⟨√m⟩² = 0.34. Summed over the polar modes, α is 0.15, and with a mean phonon of 20 meV the length √(ħ/2mω) is 23.4 Å. The polaron is bound by 3.1 meV, and its mass is 0.32. Another valley at the zone-boundary point k = (0, 0, 0.5), 0.08 eV further from the gap, is left out.", "Holes, at the zone-boundary point k = (1, 0, −0.5): the conductivity mass is 0.51, and α uses ⟨√m⟩² = 0.93. Summed over the polar modes, α is 0.25, and with a mean phonon of 20 meV the length √(ħ/2mω) is 14.3 Å. The polaron is bound by 5.1 meV, and its mass is 0.55. With the band's anisotropy, the coupling is taken to add to the polaron's mass as α = 0.44 would in a round band. By direction and band, the masses run from about 0.17 to 9.2 or more, so one mass stands for them only roughly. None of these numbers for the holes counts as a value, since in r²SCAN+rVV10 another valley at the zone-boundary point k = (0.5, 0.5, −0.5), or a flat stretch of the band, lies within 0.05 eV of their edge, and the model leaves that out.", "With so narrow a calculated gap, ε∞ and a light band's mass can be far off, and the polarons' values with them."]}, "run_times": {"this_property": ["r²SCAN+rVV10 finite-difference Γ-point phonons with their ground state (3 atoms, 180 k-points): 21 s on 16 vCPUs (AMD EPYC).", "r²SCAN DFPT permittivity and Born charges with their ground state (3 atoms, 180 k-points, further k-points of its own for the field's response): 40 s on 4 vCPUs (AMD EPYC).", "r²SCAN+rVV10 single point with band energies, 7 runs (3 atoms, 128 k-points): from 4 s (bands at 25 k-points) to 10 s (bands at 196 k-points) on 4 vCPUs (AMD EPYC), summing to 44 s.", "Together these used 11 vCPU-minutes."]}}